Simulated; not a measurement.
{"formula": "Y2ScZnC", "space_group": "P4/mmm", "property": "plasma frequency and Fermi velocity", "method": {"name": "r²SCAN", "program": "The DFT code and BoltzTraP2 26.3.1", "known_error": "In our tests on 28 metals, its plasma frequencies missed the measured ones by 13% in the median and were mostly too high, most of all in the magnets Fe and FeSn, at 1.7 and 2.6 times the measured."}, "notes": ["BoltzTraP2 interpolated the bands from 105 irreducible k-points. The sums over the Fermi surface are at 300 K, without spin–orbit coupling. The plasma frequency is Drude's, unscreened. All electrons are taken to have one mean free path λ, which isn't calculated. Correlations that make electrons heavier are left out.", "These are the figures of the magnetic order that is given, and can change much with that order."], "structure": {"cell": {"a": 4.935, "c": 4.42}, "sites": [["Y", "2e", 0, 0.5, 0.5], ["Sc", "1a", 0, 0, 0], ["Zn", "1c", 0.5, 0.5, 0], ["C", "1b", 0, 0, 0.5]], "relaxed_in": "r²SCAN", "starting_structure": "a calculated one from the Alexandria database"}, "values": {"plasma_frequency_eV": 1.55, "rms_fermi_velocity_1e5_m_per_s": 1.79, "resistivity_times_mean_free_path_1e-16_ohm_m2": 43.1, "lowest_plasma_frequency_eV": 1.31, "highest_plasma_frequency_eV": 1.94, "resistivity_times_mean_free_path_along_best_axis_1e-16_ohm_m2": 31.6, "resistivity_times_mean_free_path_along_worst_axis_1e-16_ohm_m2": 52.8}, "ground_state": {"method": "r²SCAN", "program": "dft", "energy_above_hull_meV_per_atom": null, "magnetic_order": "antiferromagnetic"}, "notes_on_the_results": {"notes": ["The plasma frequency is 1.31 eV in the ab plane and 1.94 along c, with a root mean square of 1.55. On their own k-mesh, these sums have 0.62 states per eV and atom at the Fermi level.", "The resistivity times λ is 52.8 × 10⁻¹⁶ Ω m² in the ab plane and 31.6 along c, with a harmonic mean of 43.1.", "The remaining notes are on the crystal's structure and ground state.", "The spin density's absolute value adds up to 0.48 μB per formula unit, and the moments within atomic spheres, without their signs, to 0.13. Before it's relaxed, this state lies 1.2 meV per atom below the one without spin, and 1.4 on a finer k-mesh. DFT often gives a metal weak moments that the real one lacks, so this one's may not be real.", "The energy above the hull has no value, since the competing phases weren't searched for spins that no one atom holds, which could lower them too. The crystal's state without spin lies at least 39 meV per atom above the hull, by our list of measured and predicted phases in the same method, and perhaps much more."]}, "run_times": {"this_property": ["r²SCAN single point with band energies, 3 runs (10 atoms, 432 k-points, spin-polarised): from 69 s (bands at 105 k-points) to 3.3 min (bands at 320 k-points) on 4 vCPUs (Intel Xeon), summing to 5.6 min.", "BoltzTraP2, band interpolation and Boltzmann transport, 2 runs (10 atoms, 18 bands): 4 s (50 irreducible k-points) and 4 s (105 irreducible k-points) on 4 vCPUs (Intel Xeon).", "Together these used 23 vCPU-minutes."]}}